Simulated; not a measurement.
{"material": "amorphous Si₀.₈Zr₀.₂O₂ on GaN", "family": "amorphous insulators on GaN and silicon carbide", "design": {"channel": "GaN", "host": "Si", "guest": "Zr", "share": 0.2, "nitrogen": 0}, "what": "one periodic stack of amorphous Si₀.₈Zr₀.₂O₂ and GaN(0001), with two interfaces", "formula": "Ga120Zr8H18N120O89Si32", "method": "Quenched from the melt with the learned potential PET-MAD, and partly relaxed in r²SCAN with the channel's inner planes held. The barriers use this stack's line-up, HSE06 edges for the channel, and dielectric-dependent PBE0 edges for the vibrating glass. The channel is two mirrored halves, whose backs are capped with hydrogen and face each other across a gap.", "check_against_measurements": {"summary": "Barriers for holes were compared with 18 photoemission values from three groups, mostly of simple oxides on GaN. A change of insulator within one group's values was 0.63 eV off, against 1.03 eV for predicting no change, but among the metal oxides alone it was hardly better than predicting no change. Barriers for electrons failed the same check (1.6 eV off, no better than no change), and oxynitrides, the interface's own dipole and the other properties are unchecked.", "properties": {"barrier for holes": {"bar": "missed, with an error in a change of 0.63 eV, where 0.5 was allowed and predicting no change gives 1.03", "least_change_taken_as_resolved": "0.65 eV"}}, "failed": {"barrier for electrons": "an error in a change of 1.63 eV, against a bar of 0.50 and 1.60 for predicting no change"}}, "known_limit": "Against 12 measured cases on GaN and SiC, ten of this method's conduction edges were within about 0.8 eV, as often high as low. MgO's was about 3 eV too low, and that of an oxide of Al and Ti 1.5 eV too high. So a change in the barrier for electrons between insulators was no better than predicting none.", "caveats": ["By our own rule, a cell is partly crystallised if its cations' strongest Bragg peak is over half a perfect crystal's. Glassy ones have 0.15 to 0.4 of it, and some lie between.", "The hybrid's gaps of these glasses can miss those of real films by about 2 eV either way. Silica's is 9.9 eV against a measured 8.9 (Afanas'ev and Stesmans, 2000), and MgO's barriers on GaN are 2.3 eV for holes and 0.1 for electrons, against a measured 1.2 and 2.8 (Supardan and colleagues, 2019)."], "against_photoemission": "This very pair wasn't compared. In the check's SiO₂ on GaN, the barrier for holes is within 0.1 eV of the median of 2 series of measurements (whose values span 1.2 eV). This design may miss by another amount.", "quench_ps": 13.8, "partly_crystallised": false, "strongest_bragg_peak_of_the_cations": 0.293, "barriers_ev": {"electrons": 3.093, "holes": 2.734}, "r2scan_gap_at_one_k_point_ev": 2.414, "largest_force_left_ev_angstrom": 0.038, "structure_from_learned_potential": {"lattice_angstrom": [[9.567, 5.524, 0.0], [-9.567, 5.524, 0.0], [0.0, 0.0, 46.672]], "sites_fractional": [["Ga", 0.992, 0.497, 0.5984], ["Ga", 0.1666, 0.8357, 0.6003], ["Ga", 0.9962, 0.0032, 0.5989], ["Ga", 0.1648, 0.3384, 0.597], ["Ga", 0.3367, 0.6721, 0.6031], ["Ga", 0.3231, 0.1739, 0.6023], ["Ga", 0.5106, 0.4913, 0.6021], ["Ga", 0.6676, 0.836, 0.5997], ["Ga", 0.501, 0.0118, 0.6017], ["Ga", 0.6665, 0.342, 0.6026], ["Ga", 0.8343, 0.6736, 0.6022], ["Ga", 0.8289, 0.1717, 0.6044], ["N", 0.1687, 0.6665, 0.5873], ["N", 0.3304, 0.0075, 0.5887], ["N", 0.1618, 0.1703, 0.585], ["N", 0.3423, 0.5052, 0.591], ["N", 0.4978, 0.8391, 0.589], ["N", 0.4926, 0.3244, 0.586], ["N", 0.6637, 0.6657, 0.5875], ["N", 0.8304, 0.0047, 0.5866], ["N", 0.6676, 0.1748, 0.5875], ["N", 0.8311, 0.5074, 0.587], ["N", 0.9999, 0.836, 0.5875], ["N", 0.9995, 0.3344, 0.585], ["Ga", 0.1673, 0.6666, 0.5456], ["Ga", 0.3336, 0.002, 0.5463], ["Ga", 0.1666, 0.1665, 0.5444], ["Ga", 0.3357, 0.5016, 0.5462], ["Ga", 0.4996, 0.8346, 0.5462], ["Ga", 0.499, 0.3315, 0.5452], ["Ga", 0.6665, 0.6662, 0.5458], ["Ga", 0.8333, 0.0019, 0.5455], ["Ga", 0.668, 0.1684, 0.5462], ["Ga", 0.8323, 0.5006, 0.5455], ["Ga", 0.9995, 0.8331, 0.5456], ["Ga", 0.9985, 0.3322, 0.5445], ["N", 0.0, 0.5, 0.5318], ["N", 0.1667, 0.8333, 0.5318], ["N", 0.0, 0.0, 0.5318], ["N", 0.1667, 0.3333, 0.5318], ["N", 0.3333, 0.6667, 0.5318], ["N", 0.3333, 0.1667, 0.5318], ["N", 0.5, 0.5, 0.5318], ["N", 0.6667, 0.8333, 0.5318], ["N", 0.5, 0.0, 0.5318], ["N", 0.6667, 0.3333, 0.5318], ["N", 0.8333, 0.6667, 0.5318], ["N", 0.8333, 0.1667, 0.5318], ["Ga", 0.0, 0.5, 0.4899], ["Ga", 0.1667, 0.8333, 0.4899], ["Ga", 0.0, 0.0, 0.4899], ["Ga", 0.1667, 0.3333, 0.4899], ["Ga", 0.3333, 0.6667, 0.4899], ["Ga", 0.3333, 0.1667, 0.4899], ["Ga", 0.5, 0.5, 0.4899], ["Ga", 0.6667, 0.8333, 0.4899], ["Ga", 0.5, 0.0, 0.4899], ["Ga", 0.6667, 0.3333, 0.4899], ["Ga", 0.8333, 0.6667, 0.4899], ["Ga", 0.8333, 0.1667, 0.4899], ["N", 0.1667, 0.6667, 0.4762], ["N", 0.3333, 1.0, 0.4762], ["N", 0.1667, 0.1667, 0.4762], ["N", 0.3333, 0.5, 0.4762], ["N", 0.5, 0.8333, 0.4762], ["N", 0.5, 0.3333, 0.4762], ["N", 0.6667, 0.6667, 0.4762], ["N", 0.8333, 1.0, 0.4762], ["N", 0.6667, 0.1667, 0.4762], ["N", 0.8333, 0.5, 0.4762], ["N", 0.0, 0.8333, 0.4762], ["N", 1.0, 0.3333, 0.4762], ["Ga", 0.1667, 0.6667, 0.4342], ["Ga", 0.3333, 1.0, 0.4342], ["Ga", 0.1667, 0.1667, 0.4342], ["Ga", 0.3333, 0.5, 0.4342], ["Ga", 0.5, 0.8333, 0.4342], ["Ga", 0.5, 0.3333, 0.4342], ["Ga", 0.6667, 0.6667, 0.4342], ["Ga", 0.8333, 1.0, 0.4342], ["Ga", 0.6667, 0.1667, 0.4342], ["Ga", 0.8333, 0.5, 0.4342], ["Ga", 0.0, 0.8333, 0.4342], ["Ga", 1.0, 0.3333, 0.4342], ["N", 0.0, 0.5, 0.4205], ["N", 0.1667, 0.8333, 0.4205], ["N", 0.0, 0.0, 0.4205], ["N", 0.1667, 0.3333, 0.4205], ["N", 0.3333, 0.6667, 0.4205], ["N", 0.3333, 0.1667, 0.4205], ["N", 0.5, 0.5, 0.4205], ["N", 0.6667, 0.8333, 0.4205], ["N", 0.5, 0.0, 0.4205], ["N", 0.6667, 0.3333, 0.4205], ["N", 0.8333, 0.6667, 0.4205], ["N", 0.8333, 0.1667, 0.4205], ["Ga", 0.0, 0.5, 0.3786], ["Ga", 0.1667, 0.8333, 0.3786], ["Ga", 0.0, 0.0, 0.3786], ["Ga", 0.1667, 0.3333, 0.3786], ["Ga", 0.3333, 0.6667, 0.3786], ["Ga", 0.3333, 0.1667, 0.3786], ["Ga", 0.5, 0.5, 0.3786], ["Ga", 0.6667, 0.8333, 0.3786], ["Ga", 0.5, 0.0, 0.3786], ["Ga", 0.6667, 0.3333, 0.3786], ["Ga", 0.8333, 0.6667, 0.3786], ["Ga", 0.8333, 0.1667, 0.3786], ["N", 0.1667, 0.6667, 0.3649], ["N", 0.3333, 1.0, 0.3649], ["N", 0.1667, 0.1667, 0.3649], ["N", 0.3333, 0.5, 0.3649], ["N", 0.5, 0.8333, 0.3649], ["N", 0.5, 0.3333, 0.3649], ["N", 0.6667, 0.6667, 0.3649], ["N", 0.8333, 1.0, 0.3649], ["N", 0.6667, 0.1667, 0.3649], ["N", 0.8333, 0.5, 0.3649], ["N", 0.0, 0.8333, 0.3649], ["N", 1.0, 0.3333, 0.3649], ["H", 0.3333, 1.0, 0.343], ["H", 0.1667, 0.1667, 0.343], ["H", 0.3333, 0.5, 0.343], ["H", 0.5, 0.8333, 0.343], ["H", 0.6667, 0.6667, 0.343], ["H", 0.6667, 0.1667, 0.343], ["H", 0.8333, 0.5, 0.343], ["H", 0.0, 0.8333, 0.343], ["H", 1.0, 0.3333, 0.343], ["Ga", 0.0022, 0.5008, 0.9992], ["Ga", 0.1677, 0.8331, 0.0018], ["Ga", 0.0121, 0.9992, 0.9975], ["Ga", 0.1579, 0.329, 0.9977], ["Ga", 0.3348, 0.6667, 0.0021], ["Ga", 0.3383, 0.167, 0.9993], ["Ga", 0.4969, 0.4953, 0.0025], ["Ga", 0.6667, 0.826, 0.0013], ["Ga", 0.4993, 0.997, 0.0005], ["Ga", 0.6712, 0.3328, 0.0013], ["Ga", 0.8371, 0.6698, 0.0012], ["Ga", 0.8283, 0.1499, 0.9978], ["N", 0.1667, 0.6647, 0.0155], ["N", 0.3355, 0.0016, 0.0141], ["N", 0.1732, 0.1712, 0.0127], ["N", 0.3257, 0.4943, 0.0136], ["N", 0.5043, 0.8341, 0.0141], ["N", 0.5021, 0.3306, 0.0143], ["N", 0.6655, 0.6617, 0.0149], ["N", 0.8403, 0.9912, 0.0133], ["N", 0.6692, 0.1618, 0.0135], ["N", 0.8362, 0.5012, 0.0132], ["N", 0.0044, 0.8353, 0.0149], ["N", 0.9904, 0.3262, 0.0122], ["Ga", 0.1661, 0.6662, 0.0562], ["Ga", 0.3336, 0.0007, 0.0557], ["Ga", 0.1676, 0.1675, 0.0547], ["Ga", 0.331, 0.4984, 0.0555], ["Ga", 0.5008, 0.8339, 0.056], ["Ga", 0.4998, 0.3322, 0.0559], ["Ga", 0.667, 0.6665, 0.0562], ["Ga", 0.8353, 0.9992, 0.0551], ["Ga", 0.6677, 0.1658, 0.0553], ["Ga", 0.8344, 0.5005, 0.0554], ["Ga", 0.0009, 0.8346, 0.0559], ["Ga", 0.9985, 0.3323, 0.0545], ["N", 0.0, 0.5, 0.0694], ["N", 0.1667, 0.8333, 0.0694], ["N", 0.0, 0.0, 0.0694], ["N", 0.1667, 0.3333, 0.0694], ["N", 0.3333, 0.6667, 0.0694], ["N", 0.3333, 0.1667, 0.0694], ["N", 0.5, 0.5, 0.0694], ["N", 0.6667, 0.8333, 0.0694], ["N", 0.5, 0.0, 0.0694], ["N", 0.6667, 0.3333, 0.0694], ["N", 0.8333, 0.6667, 0.0694], ["N", 0.8333, 0.1667, 0.0694], ["Ga", 0.0, 0.5, 0.1113], ["Ga", 0.1667, 0.8333, 0.1113], ["Ga", 0.0, 0.0, 0.1113], ["Ga", 0.1667, 0.3333, 0.1113], ["Ga", 0.3333, 0.6667, 0.1113], ["Ga", 0.3333, 0.1667, 0.1113], ["Ga", 0.5, 0.5, 0.1113], ["Ga", 0.6667, 0.8333, 0.1113], ["Ga", 0.5, 0.0, 0.1113], ["Ga", 0.6667, 0.3333, 0.1113], ["Ga", 0.8333, 0.6667, 0.1113], ["Ga", 0.8333, 0.1667, 0.1113], ["N", 0.1667, 0.6667, 0.125], ["N", 0.3333, 1.0, 0.125], ["N", 0.1667, 0.1667, 0.125], ["N", 0.3333, 0.5, 0.125], ["N", 0.5, 0.8333, 0.125], ["N", 0.5, 0.3333, 0.125], ["N", 0.6667, 0.6667, 0.125], ["N", 0.8333, 1.0, 0.125], ["N", 0.6667, 0.1667, 0.125], ["N", 0.8333, 0.5, 0.125], ["N", 0.0, 0.8333, 0.125], ["N", 1.0, 0.3333, 0.125], ["Ga", 0.1667, 0.6667, 0.1669], ["Ga", 0.3333, 1.0, 0.1669], ["Ga", 0.1667, 0.1667, 0.1669], ["Ga", 0.3333, 0.5, 0.1669], ["Ga", 0.5, 0.8333, 0.1669], ["Ga", 0.5, 0.3333, 0.1669], ["Ga", 0.6667, 0.6667, 0.1669], ["Ga", 0.8333, 1.0, 0.1669], ["Ga", 0.6667, 0.1667, 0.1669], ["Ga", 0.8333, 0.5, 0.1669], ["Ga", 0.0, 0.8333, 0.1669], ["Ga", 1.0, 0.3333, 0.1669], ["N", 0.0, 0.5, 0.1807], ["N", 0.1667, 0.8333, 0.1807], ["N", 0.0, 0.0, 0.1807], ["N", 0.1667, 0.3333, 0.1807], ["N", 0.3333, 0.6667, 0.1807], ["N", 0.3333, 0.1667, 0.1807], ["N", 0.5, 0.5, 0.1807], ["N", 0.6667, 0.8333, 0.1807], ["N", 0.5, 0.0, 0.1807], ["N", 0.6667, 0.3333, 0.1807], ["N", 0.8333, 0.6667, 0.1807], ["N", 0.8333, 0.1667, 0.1807], ["Ga", 0.0, 0.5, 0.2226], ["Ga", 0.1667, 0.8333, 0.2226], ["Ga", 0.0, 0.0, 0.2226], ["Ga", 0.1667, 0.3333, 0.2226], ["Ga", 0.3333, 0.6667, 0.2226], ["Ga", 0.3333, 0.1667, 0.2226], ["Ga", 0.5, 0.5, 0.2226], ["Ga", 0.6667, 0.8333, 0.2226], ["Ga", 0.5, 0.0, 0.2226], ["Ga", 0.6667, 0.3333, 0.2226], ["Ga", 0.8333, 0.6667, 0.2226], ["Ga", 0.8333, 0.1667, 0.2226], ["N", 0.1667, 0.6667, 0.2363], ["N", 0.3333, 1.0, 0.2363], ["N", 0.1667, 0.1667, 0.2363], ["N", 0.3333, 0.5, 0.2363], ["N", 0.5, 0.8333, 0.2363], ["N", 0.5, 0.3333, 0.2363], ["N", 0.6667, 0.6667, 0.2363], ["N", 0.8333, 1.0, 0.2363], ["N", 0.6667, 0.1667, 0.2363], ["N", 0.8333, 0.5, 0.2363], ["N", 0.0, 0.8333, 0.2363], ["N", 1.0, 0.3333, 0.2363], ["H", 0.3333, 1.0, 0.2582], ["H", 0.1667, 0.1667, 0.2582], ["H", 0.3333, 0.5, 0.2582], ["H", 0.5, 0.8333, 0.2582], ["H", 0.6667, 0.6667, 0.2582], ["H", 0.6667, 0.1667, 0.2582], ["H", 0.8333, 0.5, 0.2582], ["H", 0.0, 0.8333, 0.2582], ["H", 1.0, 0.3333, 0.2582], ["O", 0.2893, 0.3481, 0.8155], ["O", 0.2958, 0.9991, 0.9048], ["O", 0.0339, 0.1628, 0.9109], ["Si", 0.833, 0.2738, 0.7028], ["Zr", 0.2108, 0.1179, 0.9292], ["Si", 0.2158, 0.9617, 0.8733], ["Si", 0.5338, 0.1779, 0.9486], ["O", 0.6197, 0.7765, 0.9596], ["O", 0.8421, 0.3579, 0.7314], ["O", 0.7205, 0.5387, 0.6897], ["Zr", 0.5447, 0.8509, 0.7459], ["Si", 0.2951, 0.3482, 0.8497], ["O", 0.732, 0.9526, 0.763], ["Si", 0.3322, 0.4377, 0.7866], ["O", 0.5499, 0.5891, 0.6618], ["O", 0.0473, 0.1056, 0.731], ["O", 0.5385, 0.0233, 0.7475], ["Si", 0.5737, 0.0704, 0.6713], ["Si", 0.9015, 0.8308, 0.7755], ["O", 0.2938, 0.1554, 0.6988], ["O", 0.6699, 0.6223, 0.9232], ["O", 0.8062, 0.0674, 0.8158], ["O", 0.4552, 0.1878, 0.738], ["O", 0.5626, 0.1569, 0.9153], ["O", 0.3061, 0.3464, 0.7584], ["Si", 0.2231, 0.7615, 0.7191], ["O", 0.6237, 0.8699, 0.8498], ["O", 0.6432, 0.4831, 0.8211], ["O", 0.092, 0.2844, 0.9603], ["O", 0.1001, 0.3203, 0.6382], ["O", 0.0257, 0.0348, 0.6373], ["O", 0.4278, 0.6013, 0.9184], ["Si", 0.6823, 0.5606, 0.657], ["O", 0.5348, 0.0728, 0.6386], ["Si", 0.5437, 0.6171, 0.9415], ["Si", 0.9899, 0.3773, 0.6497], ["O", 0.1841, 0.8242, 0.9631], ["O", 0.1533, 0.4372, 0.9138], ["O", 0.1091, 0.0159, 0.8858], ["O", 0.616, 0.9489, 0.6783], ["O", 0.4093, 0.8584, 0.877], ["O", 0.6793, 0.2587, 0.7756], ["Si", 0.6451, 0.5692, 0.7929], ["Si", 0.1866, 0.6855, 0.9529], ["O", 0.9055, 0.2261, 0.7725], ["Si", 0.13, 0.1868, 0.6492], ["O", 0.3087, 0.3177, 0.9148], ["O", 0.8493, 0.9426, 0.6849], ["O", 0.8821, 0.2787, 0.924], ["Si", 0.5837, 0.3684, 0.8473], ["Zr", 0.7632, 0.288, 0.8913], ["Si", 0.0326, 0.2958, 0.9294], ["O", 0.413, 0.0972, 0.7901], ["O", 0.3675, 0.7532, 0.7165], ["O", 0.574, 0.6992, 0.7194], ["O", 0.2868, 0.2411, 0.6377], ["O", 0.7803, 0.0528, 0.9626], ["O", 0.1705, 0.6961, 0.7998], ["O", 0.129, 0.8002, 0.8646], ["O", 0.424, 0.7737, 0.7782], ["Zr", 0.4304, 0.6386, 0.6849], ["Zr", 0.7078, 0.6278, 0.7257], ["O", 0.9427, 0.4593, 0.879], ["O", 0.9343, 0.7136, 0.9114], ["Si", 0.8302, 0.7368, 0.9315], ["O", 0.1535, 0.6968, 0.688], ["O", 0.6847, 0.8333, 0.6381], ["O", 0.8371, 0.8891, 0.9268], ["Zr", 0.0458, 0.6462, 0.8923], ["O", 0.4789, 0.4949, 0.9642], ["Si", 0.3045, 0.4571, 0.9047], ["Zr", 0.2369, 0.2716, 0.7198], ["Si", 0.752, 0.9601, 0.6598], ["Si", 0.3611, 0.0714, 0.7133], ["O", 0.3341, 0.6895, 0.6478], ["O", 0.6099, 0.4321, 0.6329], ["O", 0.6621, 0.3123, 0.9624], ["O", 0.6156, 0.9256, 0.9172], ["O", 0.5649, 0.2234, 0.8345], ["O", 0.09, 0.0275, 0.961], ["Si", 0.0507, 0.6521, 0.7757], ["Zr", 0.4301, 0.9127, 0.9171], ["O", 0.6678, 0.5173, 0.7613], ["O", 0.1882, 0.8241, 0.6387], ["O", 0.0038, 0.7673, 0.7813], ["O", 0.9698, 0.3728, 0.6834], ["O", 0.9308, 0.4873, 0.7797], ["O", 0.8557, 0.7202, 0.9644], ["Si", 0.4656, 0.8391, 0.8466], ["O", 0.3026, 0.4552, 0.6986], ["O", 0.4287, 0.3327, 0.8574], ["O", 0.1376, 0.224, 0.857], ["O", 0.22, 0.718, 0.9183], ["O", 0.4944, 0.5602, 0.7899], ["O", 0.331, 0.6951, 0.9635], ["O", 0.8641, 0.7972, 0.7414], ["O", 0.8832, 0.0086, 0.865], ["Si", 0.7621, 0.0234, 0.8485], ["O", 0.8488, 0.1417, 0.7115], ["O", 0.248, 0.9171, 0.7258], ["O", 0.3836, 0.1745, 0.9574], ["O", 0.3005, 0.0452, 0.8449], ["O", 0.2406, 0.5147, 0.7865], ["O", 0.116, 0.664, 0.7437], ["O", 0.3154, 0.4766, 0.8699], ["Si", 0.8551, 0.0641, 0.7834], ["O", 0.8242, 0.6744, 0.6413], ["Si", 0.7241, 0.9274, 0.9402], ["Si", 0.4332, 0.0801, 0.824], ["Si", 0.1902, 0.6993, 0.6547], ["O", 0.7448, 0.1422, 0.865], ["O", 0.8253, 0.11, 0.6438], ["Si", 0.8428, 0.331, 0.7659], ["O", 0.3632, 0.6901, 0.8316], ["O", 0.6931, 0.2212, 0.6841], ["O", 0.8601, 0.3409, 0.6287], ["O", 0.4369, 0.0278, 0.6898], ["O", 0.9579, 0.9938, 0.7846], ["O", 0.0745, 0.5456, 0.6407], ["O", 0.0447, 0.542, 0.9605], ["O", 0.0837, 0.1899, 0.6825], ["Si", 0.0324, 0.1059, 0.8784], ["Si", 0.9501, 0.0804, 0.7037], ["O", 0.4697, 0.9571, 0.8255], ["Si", 0.301, 0.6703, 0.7994], ["Si", 0.5253, 0.1444, 0.7639], ["O", 0.7627, 0.7335, 0.7952], ["O", 0.4963, 0.0209, 0.9607], ["O", 0.6815, 0.403, 0.8746]]}, "structure_after_r2scan": {"lattice_angstrom": [[9.567, 5.524, 0.0], [-9.567, 5.524, 0.0], [0.0, 0.0, 46.672]], "sites_fractional": [["Ga", 0.9911, 0.4963, 0.5985], ["Ga", 0.1661, 0.8355, 0.6004], ["Ga", 0.9959, 0.0028, 0.5989], ["Ga", 0.1638, 0.3376, 0.5972], ["Ga", 0.3356, 0.6722, 0.6031], ["Ga", 0.3232, 0.1743, 0.6025], ["Ga", 0.5094, 0.4924, 0.6018], ["Ga", 0.6665, 0.8358, 0.6], ["Ga", 0.5001, 0.0121, 0.6018], ["Ga", 0.6663, 0.3418, 0.6031], ["Ga", 0.8334, 0.6733, 0.6024], ["Ga", 0.8272, 0.1707, 0.6044], ["N", 0.1675, 0.666, 0.5874], ["N", 0.3299, 0.0076, 0.5888], ["N", 0.1619, 0.1707, 0.5851], ["N", 0.3407, 0.5051, 0.591], ["N", 0.497, 0.8394, 0.589], ["N", 0.4927, 0.3256, 0.5862], ["N", 0.6634, 0.666, 0.5875], ["N", 0.8297, 0.0041, 0.5868], ["N", 0.6668, 0.1747, 0.5876], ["N", 0.8307, 0.5072, 0.5872], ["N", 0.9994, 0.8358, 0.5876], ["N", 0.9988, 0.334, 0.5852], ["Ga", 0.1672, 0.6666, 0.5456], ["Ga", 0.3335, 0.0021, 0.5463], ["Ga", 0.1667, 0.1666, 0.5444], ["Ga", 0.3355, 0.5016, 0.5462], ["Ga", 0.4995, 0.8347, 0.5462], ["Ga", 0.499, 0.3314, 0.5453], ["Ga", 0.6667, 0.6664, 0.5457], ["Ga", 0.8331, 0.0017, 0.5456], ["Ga", 0.6679, 0.1686, 0.5462], ["Ga", 0.832, 0.5006, 0.5456], ["Ga", 0.9994, 0.833, 0.5457], ["Ga", 0.9984, 0.3321, 0.5445], ["N", 0.0, 0.5, 0.5318], ["N", 0.1667, 0.8333, 0.5318], ["N", 0.0, 0.0, 0.5318], ["N", 0.1667, 0.3333, 0.5318], ["N", 0.3333, 0.6667, 0.5318], ["N", 0.3333, 0.1667, 0.5318], ["N", 0.5, 0.5, 0.5318], ["N", 0.6667, 0.8333, 0.5318], ["N", 0.5, 0.0, 0.5318], ["N", 0.6667, 0.3333, 0.5318], ["N", 0.8333, 0.6667, 0.5318], ["N", 0.8333, 0.1667, 0.5318], ["Ga", 0.0, 0.5, 0.4899], ["Ga", 0.1667, 0.8333, 0.4899], ["Ga", 0.0, 0.0, 0.4899], ["Ga", 0.1667, 0.3333, 0.4899], ["Ga", 0.3333, 0.6667, 0.4899], ["Ga", 0.3333, 0.1667, 0.4899], ["Ga", 0.5, 0.5, 0.4899], ["Ga", 0.6667, 0.8333, 0.4899], ["Ga", 0.5, 0.0, 0.4899], ["Ga", 0.6667, 0.3333, 0.4899], ["Ga", 0.8333, 0.6667, 0.4899], ["Ga", 0.8333, 0.1667, 0.4899], ["N", 0.1667, 0.6667, 0.4762], ["N", 0.3333, 1.0, 0.4762], ["N", 0.1667, 0.1667, 0.4762], ["N", 0.3333, 0.5, 0.4762], ["N", 0.5, 0.8333, 0.4762], ["N", 0.5, 0.3333, 0.4762], ["N", 0.6667, 0.6667, 0.4762], ["N", 0.8333, 1.0, 0.4762], ["N", 0.6667, 0.1667, 0.4762], ["N", 0.8333, 0.5, 0.4762], ["N", 0.0, 0.8333, 0.4762], ["N", 1.0, 0.3333, 0.4762], ["Ga", 0.1667, 0.6667, 0.4342], ["Ga", 0.3333, 1.0, 0.4342], ["Ga", 0.1667, 0.1667, 0.4342], ["Ga", 0.3333, 0.5, 0.4342], ["Ga", 0.5, 0.8333, 0.4342], ["Ga", 0.5, 0.3333, 0.4342], ["Ga", 0.6667, 0.6667, 0.4342], ["Ga", 0.8333, 1.0, 0.4342], ["Ga", 0.6667, 0.1667, 0.4342], ["Ga", 0.8333, 0.5, 0.4342], ["Ga", 0.0, 0.8333, 0.4342], ["Ga", 1.0, 0.3333, 0.4342], ["N", 0.0, 0.5, 0.4205], ["N", 0.1667, 0.8333, 0.4205], ["N", 0.0, 0.0, 0.4205], ["N", 0.1667, 0.3333, 0.4205], ["N", 0.3333, 0.6667, 0.4205], ["N", 0.3333, 0.1667, 0.4205], ["N", 0.5, 0.5, 0.4205], ["N", 0.6667, 0.8333, 0.4205], ["N", 0.5, 0.0, 0.4205], ["N", 0.6667, 0.3333, 0.4205], ["N", 0.8333, 0.6667, 0.4205], ["N", 0.8333, 0.1667, 0.4205], ["Ga", 0.0, 0.5, 0.3786], ["Ga", 0.1667, 0.8333, 0.3786], ["Ga", 0.0, 0.0, 0.3786], ["Ga", 0.1667, 0.3333, 0.3786], ["Ga", 0.3333, 0.6667, 0.3786], ["Ga", 0.3333, 0.1667, 0.3786], ["Ga", 0.5, 0.5, 0.3786], ["Ga", 0.6667, 0.8333, 0.3786], ["Ga", 0.5, 0.0, 0.3786], ["Ga", 0.6667, 0.3333, 0.3786], ["Ga", 0.8333, 0.6667, 0.3786], ["Ga", 0.8333, 0.1667, 0.3786], ["N", 0.1667, 0.6667, 0.3649], ["N", 0.3333, 1.0, 0.3649], ["N", 0.1667, 0.1667, 0.3649], ["N", 0.3333, 0.5, 0.3649], ["N", 0.5, 0.8333, 0.3649], ["N", 0.5, 0.3333, 0.3649], ["N", 0.6667, 0.6667, 0.3649], ["N", 0.8333, 1.0, 0.3649], ["N", 0.6667, 0.1667, 0.3649], ["N", 0.8333, 0.5, 0.3649], ["N", 0.0, 0.8333, 0.3649], ["N", 1.0, 0.3333, 0.3649], ["H", 0.3333, 1.0, 0.343], ["H", 0.1667, 0.1667, 0.343], ["H", 0.3333, 0.5, 0.343], ["H", 0.5, 0.8333, 0.343], ["H", 0.6667, 0.6667, 0.343], ["H", 0.6667, 0.1667, 0.343], ["H", 0.8333, 0.5, 0.343], ["H", 0.0, 0.8333, 0.343], ["H", 1.0, 0.3333, 0.343], ["Ga", 0.0029, 0.4999, 0.9994], ["Ga", 0.168, 0.8326, 0.0015], ["Ga", 0.0129, 0.9995, 0.9979], ["Ga", 0.1579, 0.3281, 0.9978], ["Ga", 0.3357, 0.667, 0.0018], ["Ga", 0.3391, 0.1667, 0.9993], ["Ga", 0.4975, 0.4949, 0.0023], ["Ga", 0.6675, 0.8261, 0.0013], ["Ga", 0.5, 0.9968, 0.0007], ["Ga", 0.6718, 0.3324, 0.0011], ["Ga", 0.8372, 0.6691, 0.0012], ["Ga", 0.8286, 0.1485, 0.998], ["N", 0.1678, 0.6646, 0.0154], ["N", 0.3358, 0.0008, 0.014], ["N", 0.1742, 0.1712, 0.0128], ["N", 0.3266, 0.4946, 0.0133], ["N", 0.5051, 0.8338, 0.014], ["N", 0.503, 0.3305, 0.0142], ["N", 0.666, 0.6617, 0.0148], ["N", 0.8408, 0.9907, 0.0135], ["N", 0.6699, 0.1614, 0.0135], ["N", 0.8368, 0.5007, 0.0131], ["N", 0.0046, 0.8344, 0.0147], ["N", 0.9909, 0.3254, 0.0123], ["Ga", 0.1663, 0.6663, 0.0562], ["Ga", 0.3334, 0.0004, 0.0557], ["Ga", 0.1678, 0.1676, 0.0549], ["Ga", 0.331, 0.4985, 0.0554], ["Ga", 0.5008, 0.8338, 0.0559], ["Ga", 0.4999, 0.3323, 0.0558], ["Ga", 0.667, 0.6664, 0.0562], ["Ga", 0.8353, 0.9992, 0.0553], ["Ga", 0.6678, 0.1658, 0.0553], ["Ga", 0.8344, 0.5004, 0.0553], ["Ga", 0.0008, 0.8345, 0.0558], ["Ga", 0.9984, 0.3321, 0.0546], ["N", 0.0, 0.5, 0.0694], ["N", 0.1667, 0.8333, 0.0694], ["N", 0.0, 0.0, 0.0694], ["N", 0.1667, 0.3333, 0.0694], ["N", 0.3333, 0.6667, 0.0694], ["N", 0.3333, 0.1667, 0.0694], ["N", 0.5, 0.5, 0.0694], ["N", 0.6667, 0.8333, 0.0694], ["N", 0.5, 0.0, 0.0694], ["N", 0.6667, 0.3333, 0.0694], ["N", 0.8333, 0.6667, 0.0694], ["N", 0.8333, 0.1667, 0.0694], ["Ga", 0.0, 0.5, 0.1113], ["Ga", 0.1667, 0.8333, 0.1113], ["Ga", 0.0, 0.0, 0.1113], ["Ga", 0.1667, 0.3333, 0.1113], ["Ga", 0.3333, 0.6667, 0.1113], ["Ga", 0.3333, 0.1667, 0.1113], ["Ga", 0.5, 0.5, 0.1113], ["Ga", 0.6667, 0.8333, 0.1113], ["Ga", 0.5, 0.0, 0.1113], ["Ga", 0.6667, 0.3333, 0.1113], ["Ga", 0.8333, 0.6667, 0.1113], ["Ga", 0.8333, 0.1667, 0.1113], ["N", 0.1667, 0.6667, 0.125], ["N", 0.3333, 1.0, 0.125], ["N", 0.1667, 0.1667, 0.125], ["N", 0.3333, 0.5, 0.125], ["N", 0.5, 0.8333, 0.125], ["N", 0.5, 0.3333, 0.125], ["N", 0.6667, 0.6667, 0.125], ["N", 0.8333, 1.0, 0.125], ["N", 0.6667, 0.1667, 0.125], ["N", 0.8333, 0.5, 0.125], ["N", 0.0, 0.8333, 0.125], ["N", 1.0, 0.3333, 0.125], ["Ga", 0.1667, 0.6667, 0.1669], ["Ga", 0.3333, 1.0, 0.1669], ["Ga", 0.1667, 0.1667, 0.1669], ["Ga", 0.3333, 0.5, 0.1669], ["Ga", 0.5, 0.8333, 0.1669], ["Ga", 0.5, 0.3333, 0.1669], ["Ga", 0.6667, 0.6667, 0.1669], ["Ga", 0.8333, 1.0, 0.1669], ["Ga", 0.6667, 0.1667, 0.1669], ["Ga", 0.8333, 0.5, 0.1669], ["Ga", 0.0, 0.8333, 0.1669], ["Ga", 1.0, 0.3333, 0.1669], ["N", 0.0, 0.5, 0.1807], ["N", 0.1667, 0.8333, 0.1807], ["N", 0.0, 0.0, 0.1807], ["N", 0.1667, 0.3333, 0.1807], ["N", 0.3333, 0.6667, 0.1807], ["N", 0.3333, 0.1667, 0.1807], ["N", 0.5, 0.5, 0.1807], ["N", 0.6667, 0.8333, 0.1807], ["N", 0.5, 0.0, 0.1807], ["N", 0.6667, 0.3333, 0.1807], ["N", 0.8333, 0.6667, 0.1807], ["N", 0.8333, 0.1667, 0.1807], ["Ga", 0.0, 0.5, 0.2226], ["Ga", 0.1667, 0.8333, 0.2226], ["Ga", 0.0, 0.0, 0.2226], ["Ga", 0.1667, 0.3333, 0.2226], ["Ga", 0.3333, 0.6667, 0.2226], ["Ga", 0.3333, 0.1667, 0.2226], ["Ga", 0.5, 0.5, 0.2226], ["Ga", 0.6667, 0.8333, 0.2226], ["Ga", 0.5, 0.0, 0.2226], ["Ga", 0.6667, 0.3333, 0.2226], ["Ga", 0.8333, 0.6667, 0.2226], ["Ga", 0.8333, 0.1667, 0.2226], ["N", 0.1667, 0.6667, 0.2363], ["N", 0.3333, 1.0, 0.2363], ["N", 0.1667, 0.1667, 0.2363], ["N", 0.3333, 0.5, 0.2363], ["N", 0.5, 0.8333, 0.2363], ["N", 0.5, 0.3333, 0.2363], ["N", 0.6667, 0.6667, 0.2363], ["N", 0.8333, 1.0, 0.2363], ["N", 0.6667, 0.1667, 0.2363], ["N", 0.8333, 0.5, 0.2363], ["N", 0.0, 0.8333, 0.2363], ["N", 1.0, 0.3333, 0.2363], ["H", 0.3333, 1.0, 0.2582], ["H", 0.1667, 0.1667, 0.2582], ["H", 0.3333, 0.5, 0.2582], ["H", 0.5, 0.8333, 0.2582], ["H", 0.6667, 0.6667, 0.2582], ["H", 0.6667, 0.1667, 0.2582], ["H", 0.8333, 0.5, 0.2582], ["H", 0.0, 0.8333, 0.2582], ["H", 1.0, 0.3333, 0.2582], ["O", 0.2904, 0.3357, 0.8158], ["O", 0.2961, 0.993, 0.9056], ["O", 0.0317, 0.1572, 0.9111], ["Si", 0.8293, 0.2716, 0.703], ["Zr", 0.2109, 0.1133, 0.9296], ["Si", 0.2174, 0.9567, 0.874], ["Si", 0.5341, 0.1757, 0.9484], ["O", 0.62, 0.7725, 0.9593], ["O", 0.839, 0.3537, 0.7319], ["O", 0.7227, 0.5362, 0.69], ["Zr", 0.542, 0.8443, 0.7468], ["Si", 0.2968, 0.3401, 0.8501], ["O", 0.7307, 0.9486, 0.7633], ["Si", 0.3309, 0.4307, 0.7877], ["O", 0.5492, 0.5852, 0.6629], ["O", 0.041, 0.1019, 0.7312], ["O", 0.5305, 0.0139, 0.7495], ["Si", 0.5695, 0.0697, 0.6715], ["Si", 0.8992, 0.8249, 0.7758], ["O", 0.2904, 0.1542, 0.7004], ["O", 0.6692, 0.6207, 0.9223], ["O", 0.8072, 0.0634, 0.816], ["O", 0.4563, 0.1846, 0.7388], ["O", 0.5626, 0.1527, 0.9153], ["O", 0.304, 0.3439, 0.7587], ["Si", 0.2229, 0.7599, 0.7195], ["O", 0.6242, 0.8649, 0.8498], ["O", 0.6453, 0.4782, 0.8217], ["O", 0.0927, 0.2831, 0.9603], ["O", 0.0978, 0.3191, 0.6386], ["O", 0.0236, 0.0337, 0.6372], ["O", 0.4258, 0.5967, 0.9184], ["Si", 0.6824, 0.5577, 0.6574], ["O", 0.5323, 0.0737, 0.6388], ["Si", 0.5439, 0.6141, 0.9411], ["Si", 0.9882, 0.3771, 0.6499], ["O", 0.1826, 0.8212, 0.9627], ["O", 0.153, 0.4317, 0.9133], ["O", 0.1089, 0.0089, 0.8867], ["O", 0.6119, 0.9485, 0.6785], ["O", 0.4121, 0.858, 0.8776], ["O", 0.6787, 0.2534, 0.7763], ["Si", 0.6444, 0.5635, 0.7936], ["Si", 0.1856, 0.6828, 0.9526], ["O", 0.9046, 0.2216, 0.7726], ["Si", 0.1277, 0.1852, 0.6494], ["O", 0.3089, 0.3128, 0.9146], ["O", 0.8433, 0.9388, 0.685], ["O", 0.8821, 0.2754, 0.9244], ["Si", 0.5871, 0.3656, 0.8483], ["Zr", 0.7641, 0.2828, 0.8913], ["Si", 0.0327, 0.2919, 0.9294], ["O", 0.4134, 0.0993, 0.7915], ["O", 0.3674, 0.7524, 0.7167], ["O", 0.571, 0.6942, 0.72], ["O", 0.2847, 0.2397, 0.6381], ["O", 0.781, 0.0482, 0.9629], ["O", 0.1696, 0.6914, 0.8], ["O", 0.1308, 0.7962, 0.8645], ["O", 0.4217, 0.7613, 0.7789], ["Zr", 0.4292, 0.6361, 0.6852], ["Zr", 0.7051, 0.6224, 0.726], ["O", 0.9438, 0.4516, 0.8784], ["O", 0.9337, 0.708, 0.911], ["Si", 0.8299, 0.732, 0.9312], ["O", 0.1524, 0.6975, 0.6884], ["O", 0.6761, 0.8297, 0.6386], ["O", 0.839, 0.8856, 0.927], ["Zr", 0.0442, 0.6397, 0.8917], ["O", 0.4817, 0.4923, 0.9639], ["Si", 0.3044, 0.4516, 0.9044], ["Zr", 0.23, 0.2692, 0.7204], ["Si", 0.7464, 0.9579, 0.66], ["Si", 0.3588, 0.0696, 0.7143], ["O", 0.3334, 0.6888, 0.6483], ["O", 0.6103, 0.4289, 0.6337], ["O", 0.6624, 0.3099, 0.9622], ["O", 0.6177, 0.9234, 0.9173], ["O", 0.5697, 0.2198, 0.836], ["O", 0.0899, 0.0253, 0.9613], ["Si", 0.0502, 0.647, 0.7759], ["Zr", 0.4304, 0.907, 0.9181], ["O", 0.6671, 0.5132, 0.7618], ["O", 0.1866, 0.8224, 0.6388], ["O", 0.0019, 0.7613, 0.7809], ["O", 0.9661, 0.3709, 0.6836], ["O", 0.931, 0.4823, 0.78], ["O", 0.8537, 0.7102, 0.9639], ["Si", 0.4669, 0.8375, 0.8471], ["O", 0.2976, 0.4533, 0.6986], ["O", 0.4315, 0.3276, 0.8581], ["O", 0.1395, 0.2163, 0.8576], ["O", 0.2167, 0.7118, 0.918], ["O", 0.493, 0.5529, 0.7908], ["O", 0.333, 0.6974, 0.963], ["O", 0.8596, 0.7926, 0.7417], ["O", 0.8854, 0.0002, 0.8646], ["Si", 0.7641, 0.0174, 0.8487], ["O", 0.8444, 0.1389, 0.7112], ["O", 0.2459, 0.9146, 0.7266], ["O", 0.3843, 0.1724, 0.9574], ["O", 0.3043, 0.0438, 0.8462], ["O", 0.237, 0.5051, 0.7891], ["O", 0.1171, 0.6592, 0.744], ["O", 0.3165, 0.4704, 0.8696], ["Si", 0.8546, 0.0596, 0.7835], ["O", 0.8223, 0.6737, 0.6415], ["Si", 0.7253, 0.9237, 0.9403], ["Si", 0.4358, 0.0787, 0.8251], ["Si", 0.1897, 0.6989, 0.6551], ["O", 0.7487, 0.136, 0.8656], ["O", 0.8216, 0.107, 0.6438], ["Si", 0.8414, 0.3261, 0.7663], ["O", 0.3613, 0.6877, 0.8328], ["O", 0.6891, 0.2202, 0.6845], ["O", 0.859, 0.3402, 0.6289], ["O", 0.4328, 0.0275, 0.6901], ["O", 0.9563, 0.9882, 0.7848], ["O", 0.074, 0.5451, 0.6412], ["O", 0.0465, 0.5383, 0.9607], ["O", 0.0797, 0.1857, 0.6826], ["Si", 0.0324, 0.0988, 0.8788], ["Si", 0.9449, 0.0765, 0.7037], ["O", 0.4716, 0.955, 0.8257], ["Si", 0.2986, 0.6633, 0.8006], ["Si", 0.5234, 0.14, 0.765], ["O", 0.7621, 0.728, 0.7959], ["O", 0.4967, 0.0191, 0.9607], ["O", 0.685, 0.4023, 0.8757]]}, "definitions": "The barrier for holes is the channel's valence edge less the insulator's, and that for electrons is the insulator's conduction edge less the channel's. By our own rule, the glass's valence edge passes over one filled level for every 20 anions, which in oxides usually puts it 0.2 to 0.7 eV under the highest, and with nitrogen can put it further. Its conduction edge passes over up to as many empty levels that are spread over fewer than ten atoms.", "run_times": ["r²SCAN and HSE06 on the channel's crystal (4 atoms): 11 s on 16 vCPUs (Intel Xeon).", "melt, quench and vibrations of the glass with PET-MAD, 6 runs (105 atoms): 2,096 to 2,919 s each on 4 vCPUs (AMD EPYC).", "r²SCAN relaxation of the glass in the DFT code, 6 runs (105 atoms): 147 to 298 s each on 16 vCPUs (AMD EPYC, Intel Xeon).", "levels of the glass in the DFT code, once with HSE06 and twice with dielectric-dependent PBE0, 6 runs (105 atoms): 172 to 448 s each on 16 vCPUs (AMD EPYC, Intel Xeon).", "melt and quench of the insulator on the channel with PET-MAD, 10 runs (297 atoms): 1,049 to 2,333 s each on 16 vCPUs (AMD EPYC, Intel Xeon).", "r²SCAN relaxation of the stack in the DFT code, 10 runs (387 atoms): 386 to 606 s each on 16 vCPUs (AMD EPYC, Intel Xeon)."]}